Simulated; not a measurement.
{"formula": "TiCoNiSi", "space_group": "F-43m", "property": "altermagnetism and spin splitting", "method": {"name": "r²SCAN", "program": "dft", "known_error": "Its classing of a given order agreed with a second analysis for all 137 antiferromagnets in our tests, so it is as sure as the calculated order and structure."}, "notes": ["In the calculated order, spins are opposed in half of the Co–Co pairs at 4.06 Å and in all at 5.74 Å. The real crystal's pattern can be another.", "The remaining notes are on the crystal's structure and ground state.", "r²SCAN puts the magnetic metals Cr, Fe and Co too low in energy beside many of their compounds, so one that has been made can seem unstable, most of all where that element is among its competing phases.", "r²SCAN can give a metal moments that are too large, or that the real one lacks, and can choose the wrong order."], "caution": "The crystal's structure or ground state is in some doubt; see the notes after the results.", "values": {"is_altermagnet": false, "largest_spin_moment_within_a_sphere_μB": 1.24}, "structure": {"cell": {"a": 5.741}, "sites": [["Ti", "4a", 0, 0, 0], ["Co", "4c", 0.25, 0.25, 0.25], ["Ni", "4d", 0.75, 0.75, 0.75], ["Si", "4b", 0.5, 0.5, 0.5]], "relaxed_in": "r²SCAN", "starting_structure": "a calculated one from the Open Quantum Materials Database"}, "ground_state": {"method": "r²SCAN", "program": "dft", "energy_above_hull_meV_per_atom": 116, "magnetic_order": "antiferromagnetic"}, "notes_on_the_results": {"notes": ["It isn't an altermagnet, since a translation takes one spin's atoms to the other's, which makes the two spins' bands the same at every k-point. None of the orders that were searched is one.", "The remaining notes are on the crystal's structure and ground state.", "In its magnetic order, a distortion strains the crystal by up to 0.7% and shifts atoms by up to 0.04 Å, which is averaged out in the structure that is given."]}}